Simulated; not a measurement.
{"material": "amorphous SiO₂/largely crystalline HfO₂ with an oxide layer of 75% La and 25% Nb", "family": "dipole layers between amorphous silica and largely crystalline hafnia", "design": {"dopant": "Nb", "codopant": "La", "share": 75}, "added_cations_1e14_per_cm2": {"La": 5.44, "Nb": 1.81}, "method": "Learned potentials made this structure. NEP89 quenched the two films, and PET-MAD relaxed them, and then, with every mass set to 25 u, melted the middle of the stack at 5000 K, held it at 3200 K for 4.5 ps, cooled it to 1400 K in 9 ps and then to 100 K, and relaxed it. r²SCAN at 500 eV (PAW, Γ point, dipole correction) then relaxed it for up to 12 steps, towards 0.12 eV/Å. Atoms tagged 0 stayed where the potentials put them, and those tagged 2 moved as one body. The undoped stacks' and crystalline oxides' values were calculated beforehand in the DFT code, with the same PAW files. A threshold shift is the vacuum step of a blank, which is the same stack with a layer of HfO₂, less this stack's.", "check_against_measurements": "This method missed its check: for six elements, differences between mean shifts were 0.32 V off, where 0.25 was allowed and predicting no change gives 0.44. That supports a large change's direction, and not its size. The other quantities are unchecked. No measured shift was compared for Nb.", "limits": "There is no silicon channel, gate metal or fixed charge, and the layer was put at the interface by hand. The potentials have no explicit long-range electrostatics. PET-MAD's energies favour large dipoles more than r²SCAN's do, so it probably exaggerates differences between layers. The slab's free faces can set its gap. The melt's height is fixed by an assumed volume for each oxide, which the added thickness mostly repeats.", "note": "This is one small glass. Its step scatters from glass to glass by 0.6 to 1.2 V, depending on the layer, so only the mean of many is a prediction. A state's shares are as the DFT code divides it among the atoms, and another division would give other shares.", "zero_of_the_shifts": "The blank only adds HfO₂ to HfO₂, which should shift nothing, yet its vacuum step lies 0.26 ± 0.05 V from that of the stack with no layer, for an unknown cause. So the zero of these shifts is unsure by about that much, and those from the blank were mostly more negative than the measured ones.", "threshold_shift_of_all_cells_V": {"mean": -0.548, "standard_error": 0.065, "cells": 128, "mean_from_the_stack_with_no_layer": -0.283}, "r2SCAN": {"vacuum_step_hafnia_less_silica_eV": 0.591, "slab_gap_eV": 3.189, "highest_filled_state_shares": {"O": 0.93, "Si": 0.0, "Hf": 0.06, "La": 0.01, "Nb": 0.0}, "lowest_empty_state_shares": {"O": 0.66, "Si": 0.31, "Hf": 0.0, "La": 0.02, "Nb": 0.0}, "threshold_shift_V": -2.199, "largest_force_left_eV_per_angstrom": 0.105, "dopants": {"La": {"effective_coordination_number": 5.55, "oxygen_bond_angstrom": 2.42, "share_of_its_oxygens_on_Si": 0.15, "share_of_its_oxygens_on_Hf": 0.7}, "Nb": {"effective_coordination_number": 4.29, "oxygen_bond_angstrom": 1.894, "share_of_its_oxygens_on_Si": 0.11, "share_of_its_oxygens_on_Hf": 0.33}}, "Si_O_Si_bridges": 46, "oxygens_on_one_Si": 4, "O_O_bonds": 0}, "structure_from_the_learned_potentials": {"cell_angstrom": [10.5, 10.5, 30.0], "elements": "O O O Si O Si O Si O O O Si Si O Si O Si O O Si O O O Si Si O O O Si Si O Si O Si O Si O Si O Si O O Si O Si O O O O Si O O O O O O O O O O Si O Si O Si O O O O O Si O Hf Hf O Hf O O O O O O Hf O Hf Hf O Hf O Hf O O O O O Hf Hf Hf O O Hf O Hf O O O O Hf Hf O O O Hf O O O Hf O O Hf O O O Hf O O O O O O Hf O Hf O O O Hf O O Hf O O Hf O O O O O O O La La O O O Nb O La La O O Nb La O O La", "tags": "1110100110100011111010010000001110010101011001001011010100111100100011102221121221221211112211121112121211212121221211222122212121112122121212211111111111111111111111", "positions_angstrom": [[2.469, 5.459, 9.954], [3.93, 9.332, 12.067], [4.49, 0.327, 10.024], [3.048, 6.274, 8.681], [5.647, 5.432, 9.705], [3.704, 4.766, 6.216], [3.866, 1.414, 7.726], [3.352, 8.19, 13.077], [0.07, 8.275, 12.156], [5.513, 8.206, 5.601], [5.92, 3.353, 11.32], [8.765, 9.824, 6.534], [5.03, 0.634, 8.543], [2.208, 0.648, 5.777], [1.124, 7.35, 11.279], [0.351, 5.909, 10.998], [5.597, 7.009, 9.243], [8.352, 7.689, 11.131], [8.575, 1.536, 10.053], [8.962, 6.721, 6.725], [1.672, 3.912, 14.262], [8.94, 5.704, 8.005], [10.147, 10.12, 5.689], [1.081, 4.623, 10.239], [7.987, 1.631, 8.52], [7.657, 6.452, 5.754], [0.04, 3.918, 9.162], [5.44, 9.821, 7.652], [5.764, 9.775, 6.044], [8.961, 4.293, 8.801], [2.348, 7.088, 12.28], [6.937, 7.353, 11.872], [1.418, 0.64, 9.966], [3.611, 1.467, 6.126], [2.461, 5.691, 5.613], [6.616, 4.704, 10.771], [8.666, 0.412, 7.724], [8.938, 1.262, 11.6], [1.766, 6.825, 7.86], [0.912, 9.704, 9.386], [6.324, 6.992, 7.798], [8.073, 4.396, 10.142], [4.177, 0.35, 11.62], [6.371, 1.542, 8.593], [6.106, 6.777, 6.193], [8.686, 10.192, 12.089], [8.414, 3.063, 7.871], [5.112, 5.533, 5.79], [1.592, 8.355, 10.066], [1.471, 6.856, 6.251], [5.99, 7.825, 10.591], [9.868, 9.493, 9.882], [4.819, 0.511, 5.449], [1.752, 0.924, 16.12], [8.879, 8.308, 7.13], [5.467, 1.002, 12.377], [3.632, 4.993, 7.836], [3.628, 3.132, 5.803], [1.639, 3.306, 11.019], [0.005, 1.54, 11.939], [9.333, 8.922, 11.297], [6.785, 5.728, 12.018], [1.202, 9.896, 6.196], [1.726, 8.403, 5.716], [6.315, 2.383, 12.601], [1.096, 9.805, 7.8], [4.09, 7.516, 8.879], [7.354, 10.024, 5.717], [7.919, 2.085, 12.537], [2.852, 1.272, 11.973], [1.467, 1.688, 11.217], [10.402, 6.494, 5.983], [4.09, 9.431, 24.117], [9.347, 9.426, 24.129], [5.237, 0.678, 24.551], [5.614, 7.311, 15.275], [2.106, 4.234, 20.791], [0.311, 2.426, 22.732], [2.01, 6.134, 18.708], [5.563, 5.93, 22.732], [5.233, 4.181, 24.546], [4.454, 7.092, 13.501], [4.086, 5.928, 24.116], [8.093, 2.427, 22.546], [5.523, 0.943, 19.18], [1.428, 0.678, 23.014], [6.806, 4.199, 20.88], [3.408, 5.924, 17.243], [3.78, 2.476, 15.101], [8.389, 5.701, 20.407], [0.314, 9.428, 22.734], [8.088, 5.93, 22.545], [9.287, 0.846, 20.055], [4.88, 0.942, 17.207], [4.564, 2.829, 19.469], [1.423, 7.677, 23.01], [6.214, 4.133, 18.836], [2.747, 2.296, 20.332], [7.156, 7.702, 20.797], [2.797, 0.683, 24.49], [2.579, 9.424, 20.369], [10.49, 7.673, 24.544], [2.929, 6.117, 20.428], [5.233, 7.679, 24.547], [10.128, 6.096, 16.631], [9.055, 9.116, 18.662], [8.051, 0.679, 24.507], [5.707, 7.594, 19.127], [4.088, 2.428, 24.119], [4.557, 5.548, 15.535], [2.836, 5.925, 22.527], [8.352, 4.124, 18.886], [1.424, 4.176, 23.012], [2.842, 9.439, 22.529], [1.544, 0.607, 20.938], [5.568, 9.431, 22.737], [8.371, 2.585, 20.435], [4.815, 7.579, 17.263], [2.793, 4.18, 24.485], [9.345, 2.424, 24.129], [0.308, 5.925, 22.729], [9.692, 6.579, 19.274], [8.048, 7.679, 24.502], [6.678, 4.179, 23.028], [10.49, 4.175, 24.546], [1.64, 7.659, 20.934], [2.84, 2.426, 22.528], [6.982, 1.225, 15.354], [2.794, 7.68, 24.479], [3.95, 0.448, 20.266], [8.033, 9.653, 20.312], [2.364, 7.256, 16.244], [9.342, 5.924, 24.128], [0.038, 2.886, 16.612], [8.047, 4.178, 24.502], [8.097, 9.436, 22.546], [8.951, 7.415, 17.496], [10.494, 0.676, 24.549], [4.115, 7.915, 20.28], [6.682, 0.68, 23.031], [4.579, 5.612, 19.097], [5.567, 2.429, 22.738], [6.678, 7.68, 23.029], [9.764, 8.756, 16.004], [1.419, 2.306, 18.901], [9.63, 4.128, 20.894], [6.82, 0.716, 20.917], [6.952, 7.969, 13.343], [7.095, 6.194, 18.661], [7.405, 7.533, 16.118], [0.605, 7.213, 14.934], [3.249, 9.626, 16.35], [6.382, 9.521, 18.98], [5.875, 3.697, 16.887], [2.419, 8.87, 14.177], [1.693, 2.826, 15.829], [5.884, 3.197, 13.897], [0.196, 0.506, 18.068], [0.307, 4.492, 18.484], [7.024, 2.194, 18.861], [5.33, 9.239, 15.184], [5.488, 2.21, 15.884], [7.715, 9.672, 14.887], [2.027, 9.612, 18.462], [2.473, 4.121, 16.978], [3.814, 4.501, 13.676]]}, "structure_after_r2SCAN": {"cell_angstrom": [10.5, 10.5, 30.0], "elements": "O O O Si O Si O Si O O O Si Si O Si O Si O O Si O O O Si Si O O O Si Si O Si O Si O Si O Si O Si O O Si O Si O O O O Si O O O O O O O O O O Si O Si O Si O O O O O Si O Hf Hf O Hf O O O O O O Hf O Hf Hf O Hf O Hf O O O O O Hf Hf Hf O O Hf O Hf O O O O Hf Hf O O O Hf O O O Hf O O Hf O O O Hf O O O O O O Hf O Hf O O O Hf O O Hf O O Hf O O O O O O O La La O O O Nb O La La O O Nb La O O La", "tags": "1110100110100011111010010000001110010101011001001011010100111100100011102221121221221211112211121112121211212121221211222122212121112122121212211111111111111111111111", "positions_angstrom": [[2.47, 5.448, 9.941], [3.959, 9.328, 11.981], [4.479, 0.357, 10.01], [3.048, 6.274, 8.681], [5.646, 5.441, 9.692], [3.704, 4.766, 6.216], [3.866, 1.414, 7.726], [3.342, 8.261, 13.043], [0.055, 8.296, 12.131], [5.513, 8.206, 5.601], [5.938, 3.357, 11.272], [8.765, 9.824, 6.534], [5.03, 0.634, 8.543], [2.208, 0.648, 5.777], [1.12, 7.359, 11.282], [0.361, 5.914, 10.992], [5.597, 7.016, 9.247], [8.354, 7.673, 11.082], [8.578, 1.548, 10.044], [8.962, 6.721, 6.725], [1.628, 3.916, 14.13], [8.94, 5.704, 8.005], [10.147, 10.12, 5.689], [1.082, 4.618, 10.246], [7.987, 1.631, 8.52], [7.657, 6.452, 5.754], [0.04, 3.918, 9.162], [5.44, 9.821, 7.652], [5.764, 9.775, 6.044], [8.961, 4.293, 8.801], [2.346, 7.117, 12.279], [6.938, 7.384, 11.857], [1.399, 0.645, 9.962], [3.611, 1.467, 6.126], [2.461, 5.691, 5.613], [6.617, 4.724, 10.768], [8.666, 0.412, 7.724], [8.92, 1.272, 11.596], [1.766, 6.825, 7.86], [0.905, 9.706, 9.391], [6.324, 6.992, 7.798], [8.078, 4.425, 10.135], [4.17, 0.365, 11.608], [6.371, 1.542, 8.593], [6.106, 6.777, 6.193], [8.662, 10.193, 12.045], [8.414, 3.063, 7.871], [5.112, 5.533, 5.79], [1.587, 8.356, 10.058], [1.471, 6.856, 6.251], [5.995, 7.852, 10.567], [9.856, 9.486, 9.85], [4.819, 0.511, 5.449], [1.678, 1.087, 16.023], [8.879, 8.308, 7.13], [5.45, 1.03, 12.362], [3.632, 4.993, 7.836], [3.628, 3.132, 5.803], [1.636, 3.291, 10.995], [-0.014, 1.546, 11.937], [9.312, 8.919, 11.263], [6.773, 5.758, 12.003], [1.202, 9.896, 6.196], [1.726, 8.403, 5.716], [6.289, 2.416, 12.581], [1.096, 9.805, 7.8], [4.09, 7.516, 8.879], [7.354, 10.024, 5.717], [7.894, 2.084, 12.534], [2.832, 1.252, 11.973], [1.454, 1.684, 11.226], [10.402, 6.494, 5.983], [4.023, 9.689, 24.056], [9.28, 9.684, 24.068], [5.17, 0.936, 24.49], [5.589, 7.505, 15.292], [2.042, 4.48, 20.709], [0.244, 2.684, 22.671], [1.954, 6.376, 18.65], [5.496, 6.188, 22.671], [5.166, 4.438, 24.485], [4.446, 7.189, 13.507], [4.019, 6.185, 24.055], [8.026, 2.684, 22.485], [5.475, 1.182, 19.161], [1.361, 0.936, 22.953], [6.743, 4.457, 20.815], [3.347, 6.158, 17.211], [3.764, 2.66, 15.161], [8.344, 5.937, 20.361], [0.247, 9.686, 22.673], [8.021, 6.187, 22.484], [9.224, 1.095, 19.99], [4.869, 1.114, 17.182], [4.506, 3.076, 19.384], [1.356, 7.934, 22.949], [6.168, 4.378, 18.776], [2.704, 2.551, 20.263], [7.093, 7.946, 20.738], [2.73, 0.94, 24.429], [2.549, 9.677, 20.325], [10.423, 7.93, 24.483], [2.862, 6.376, 20.373], [5.166, 7.936, 24.486], [10.058, 6.342, 16.585], [9.026, 9.335, 18.656], [7.984, 0.936, 24.446], [5.665, 7.846, 19.096], [4.02, 2.685, 24.058], [4.589, 5.72, 15.585], [2.769, 6.182, 22.466], [8.303, 4.37, 18.828], [1.357, 4.434, 22.951], [2.775, 9.697, 22.468], [1.478, 0.857, 20.843], [5.501, 9.689, 22.676], [8.311, 2.826, 20.39], [4.762, 7.843, 17.22], [2.726, 4.437, 24.424], [9.278, 2.681, 24.068], [0.241, 6.183, 22.668], [9.655, 6.802, 19.235], [7.981, 7.936, 24.441], [6.611, 4.436, 22.967], [10.423, 4.433, 24.486], [1.586, 7.92, 20.87], [2.773, 2.684, 22.467], [6.999, 1.39, 15.325], [2.727, 7.938, 24.418], [3.915, 0.708, 20.26], [7.985, 9.901, 20.274], [2.352, 7.474, 16.141], [9.275, 6.182, 24.067], [-0.042, 3.069, 16.533], [7.98, 4.435, 24.441], [8.03, 9.694, 22.485], [8.885, 7.638, 17.494], [10.427, 0.933, 24.488], [4.065, 8.16, 20.231], [6.615, 0.937, 22.97], [4.54, 5.864, 19.042], [5.5, 2.686, 22.677], [6.61, 7.937, 22.968], [9.704, 9.025, 15.991], [1.461, 2.542, 18.756], [9.581, 4.367, 20.834], [6.77, 0.966, 20.866], [6.971, 8.049, 13.293], [7.073, 6.465, 18.583], [7.379, 7.762, 16.072], [0.523, 7.484, 14.918], [3.232, 9.85, 16.271], [6.344, 9.765, 18.932], [5.936, 3.873, 16.816], [2.397, 9.035, 14.063], [1.618, 2.986, 15.78], [5.836, 3.263, 13.845], [0.175, 0.688, 18.056], [0.252, 4.708, 18.424], [6.963, 2.445, 18.834], [5.305, 9.426, 15.07], [5.507, 2.372, 15.876], [7.709, 9.849, 14.816], [2.042, 9.84, 18.395], [2.375, 4.424, 16.811], [3.788, 4.648, 13.769]]}, "run_times": ["melt and quench of 2 cells with the learned potential PET-MAD, 64 runs (166 atoms): 2,450 to 6,468 s each on 4 vCPUs (AMD EPYC, Intel Xeon).", "r²SCAN relaxation, 128 runs (166 atoms): 124 to 1,191 s each on 16 vCPUs (AMD EPYC, Intel Xeon).", "HSE06 single point, 4 runs (166 atoms): 526 to 824 s each on 16 vCPUs (AMD EPYC, Intel Xeon)."]}